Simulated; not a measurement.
{"formula": "Mn3O4(OH)2", "space_group": "C2/m", "property": "Bader charges", "method": {"name": "r²SCAN+U (U = 1.7 eV on Mn), with Bader's analysis of the density", "program": "our DFT code", "known_error": "In our tests on over 100 crystals, our DFT code's and VASP's mean charges of an element differed by 0.01 e in the median, and by about 0.3 e at most, in perchlorates, where our DFT code's match a calculation with all the electrons."}, "notes": ["Sites are numbered by element in the order of the structure's list, and are given only where an element's atoms differ by 0.05 e or more.", "A Bader charge is not an oxidation state: in a salt it's usually smaller, and in an alloy it also counts how the atoms share the space.", "Our own script averages the atoms' charges, and gives any maximum of the density on a bond between two like atoms of a non-metal or metalloid to those atoms.", "The remaining notes are on the crystal's structure and ground state.", "In our tests on oxides, the gap in r²SCAN with a U missed measured ones by 0.5 eV on average, and was about as often too wide as too narrow.", "r²SCAN+U can choose the wrong magnetic order, or give one to a crystal that really has none."], "structure": {"cell": {"a": 14.884, "b": 2.879, "c": 4.603, "beta": 90.9}, "sites": [["Mn", "2a", 0, 0, 0], ["Mn", "4i", 0.3565, 0, 0.5261], ["O", "4i", 0.1125, 0, 0.2205], ["O", "4i", 0.2031, 0, 0.7005], ["O", "4i", 0.4564, 0, 0.2226], ["H", "4i", 0.1801, 0, 0.9006]], "relaxed_in": "r²SCAN+U (U = 1.7 eV on Mn)", "starting_structure": "a calculated one from the Materials Project"}, "values": {"mean_charges_e": {"Mn": 1.92, "O": -1.17, "H": 0.63}, "charges_of_unlike_sites_e": {"Mn1": 2.02, "Mn2": 1.86, "O1": -1.14, "O2": -1.24, "O3": -1.12}, "mean_basin_volumes_Å3": {"Mn": 7.6, "O": 12.1, "H": 1.6}}, "ground_state": {"method": "r²SCAN+U", "program": "our DFT code", "energy_above_hull_meV_per_atom": 10, "magnetic_order": "antiferromagnetic"}, "run_times": {"this_property": ["Our DFT code, r²SCAN+U single point with Bader charges (22 atoms, 240 k-points, spin-polarised): 71 s on 16 vCPUs (Intel Xeon)."]}}